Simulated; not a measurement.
{"formula": "Mg14NiCrO16", "space_group": "P4/mmm", "property": "orbital make-up of the electronic states", "method": {"name": "r²SCAN+U (U = 2.4 eV on Ni and 1 eV on Cr), with Löwdin's projections of the states", "program": "our DFT code", "known_error": "In our tests on eleven compounds of Cr to Ni, VASP's U, which acts on other orbitals than our DFT code's, gave the d states 1 to 9 points more of the valence edge, in one made the lowest empty state another band's, and moved the d states' centre up by up to 0.4 eV and the anion's p down by up to 0.6 in the five where those were compared, while another choice of orbitals often changes a share by 10 to 60% of itself."}, "notes": ["Our DFT code projects the states on free atoms' orbitals, made orthogonal by Löwdin's method, and our own script averages over energy, so counts and shares are approximate.", "A shell's centre is the mean energy of the middle 80% of its filled states, over all its element's atoms, and its marks are the means around their 10% and 90% points. Its count includes its share of the bonds, so a formally empty shell has one too.", "What a shell has below the lowest energy that is counted, as in the 2s bands of N, O and F, is left out, so its count can be short.", "Energies are from the Fermi level, and states are counted down to −12 eV. A shell may have gaps between its marks, so its centre is a mean and needn't be a level. Weight in a distant band can pull a mark far out, and the centre too.", "The U lowers the filled states of the shell that it acts on and raises the empty ones, so these figures depend on its size.", "Densities of states are of both spins, and are converged to about 5%, except beside narrow peaks and in dips. Those at the Fermi level are averaged over about 0.1 eV, so beside a steep edge they take in its tail.", "The rest of the states lies in shells that aren't named, such as most elements' outer s, or in no orbital, as between the atoms. Most metals' empty p shells aren't projected on, so their neighbours' counts and shares take in part of that weight.", "The remaining notes are on the crystal's structure and ground state.", "r²SCAN+U can choose the wrong magnetic order, or give one to a crystal that really has none."], "caution": "The crystal's structure or ground state is in some doubt; see the notes after the results.", "values": {"filled_shells": {"Ni 3d": {"electrons_per_atom": 8.4, "centre_eV": -4.5, "lower_mark_eV": -7.4, "upper_mark_eV": -3.0}, "Cr 3d": {"electrons_per_atom": 4.4, "centre_eV": -4.47, "lower_mark_eV": -8.2, "upper_mark_eV": -1.9}, "O 2p": {"electrons_per_atom": 5.5, "centre_eV": -6.5, "lower_mark_eV": -8.4, "upper_mark_eV": -5.1}}, "states_at_the_fermi_level_per_eV_per_atom": 0.029, "mean_states_per_eV_per_atom_in_ranges_from_the_fermi_level": {"−1.5 to 0 eV": 0.017, "−0.3 to 0 eV": 0.04, "0 to 0.3 eV": 0.04, "0 to 1.5 eV": 0.055}, "shares_at_the_fermi_level_percent": {"Ni 3d": 49, "Cr 3d": 29, "O 2p": 17, "the rest": 5}, "states_at_the_fermi_level_per_eV_per_atom_of_its_element": {"Ni 3d": 0.46, "Cr 3d": 0.27, "O 2p": 0.01}}, "structure": {"cell": {"a": 8.388, "c": 4.256}, "sites": [["Mg", "2e", 0, 0.5, 0.5], ["Mg", "4k", 0.2473, 0.2473, 0.5], ["Mg", "4l", 0.2473, 0, 0], ["Mg", "4n", 0.2493, 0.5, 0], ["Ni", "1b", 0, 0, 0.5], ["Cr", "1d", 0.5, 0.5, 0.5], ["O", "1a", 0, 0, 0], ["O", "1c", 0.5, 0.5, 0], ["O", "2f", 0, 0.5, 0], ["O", "4j", 0.2503, 0.2503, 0], ["O", "4m", 0.2552, 0, 0.5], ["O", "4o", 0.2517, 0.5, 0.5]], "relaxed_in": "r²SCAN+U (U = 2.4 eV on Ni and 1 eV on Cr)", "starting_structure": "a calculated one from the Materials Project"}, "ground_state": {"method": "r²SCAN+U", "program": "our DFT code", "energy_above_hull_meV_per_atom": 61, "magnetic_order": "ferromagnetic", "kind_of_order_is_decided_in_this_method": false}, "notes_on_the_results": {"notes": ["Within 1.5 eV of the Fermi level the density of states, per eV and atom and averaged over about 0.1 eV, is highest (0.25) at the upper end of that range. Within 1.5 eV of the Fermi level it is lowest (0.005) at +1.10 eV.", "The remaining notes are on the crystal's structure and ground state.", "The lowest calculated mixture of competing phases rests on the fitted energy of Ni, with which that metal's compounds are usually off by 0.1 eV for each of its atoms, and seldom by over 0.3. Alloys and other metal-rich compounds of Ni are left out in r²SCAN+U, and one of them might lower the mixture.", "The magnetic order is undecided, since the lowest states are too close to rank with confidence.", "The electrons with a U may settle in several states, and this is the lowest that a search found in this cell.", "The ground state's Fermi level lies about 1.6 eV above a gap of about 1.0 eV, with 1 electron between them for every 32 atoms.", "The crystal comes out as a metal with its U, which suits insulators: a U favours moments, and an order of charges or orbitals that would open a gap can be missed."]}, "run_times": {"this_property": ["Our DFT code, r²SCAN+U single point with density of states (32 atoms, 200 k-points, 1,024-point k-mesh for the density of states, spin-polarised): 2.9 min on 16 vCPUs (Intel Xeon)."]}}